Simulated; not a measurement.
{"formula": "Ir2MoAl", "space_group": "P4/mmm", "property": "Bader charges", "method": {"name": "r²SCAN, with Bader's analysis of the density", "program": "our DFT code", "known_error": "In our tests on over 100 crystals, our DFT code's and VASP's mean charges of an element differed by 0.01 e in the median, and by about 0.3 e at most, in perchlorates, where our DFT code's match a calculation with all the electrons."}, "notes": ["A Bader charge is not an oxidation state: in a salt it's usually smaller, and in an alloy it also counts how the atoms share the space.", "Our own script averages the atoms' charges, and gives any maximum of the density on a bond between two like atoms of a non-metal or metalloid to those atoms.", "Electrons between the atoms, as in an electride, count as an atom's unless the density has a maximum there.", "The values leave out spin–orbit coupling."], "structure": {"cell": {"a": 2.837, "c": 7.002}, "sites": [["Ir", "2g", 0, 0, 0.268], ["Mo", "1c", 0.5, 0.5, 0], ["Al", "1d", 0.5, 0.5, 0.5]], "relaxed_in": "r²SCAN", "starting_structure": "a calculated one from the Alexandria database"}, "values": {"mean_charges_e": {"Ir": -1.61, "Mo": 0.95, "Al": 2.26}, "mean_basin_volumes_Å3": {"Ir": 19.8, "Mo": 12.7, "Al": 4.1}}, "ground_state": {"method": "r²SCAN", "program": "our DFT code", "energy_above_hull_meV_per_atom": 11, "magnetic_order": "none"}, "run_times": {"this_property": ["Our DFT code, r²SCAN single point with Bader charges (4 atoms, 3,888 k-points): 18 s on 4 vCPUs (AMD EPYC)."]}}